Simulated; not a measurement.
{"material": "amorphous Sn₀.₈Lu₀.₂O₁.₉ on 4H-SiC", "family": "amorphous insulators on GaN and silicon carbide", "design": {"channel": "4H-SiC", "host": "Sn", "guest": "Lu", "share": 0.2, "nitrogen": 0}, "what": "one periodic stack of amorphous Sn₀.₈Lu₀.₂O₁.₉ and 4H-SiC(0001), with two interfaces", "formula": "Lu6Sn24C120H24O69Si120", "method": "Quenched from the melt with the learned potential PET-MAD, and partly relaxed in r²SCAN with the channel's inner planes held. The barriers use this stack's line-up, HSE06 edges for the channel, and dielectric-dependent PBE0 edges for the vibrating glass. The channel is two mirrored halves, whose backs are capped with hydrogen and face each other across a gap.", "check_against_measurements": {"summary": "Barriers for holes were compared with 18 photoemission values from three groups, mostly of simple oxides on GaN. A change of insulator within one group's values was 0.63 eV off, against 1.03 eV for predicting no change, but among the metal oxides alone it was hardly better than predicting no change. Barriers for electrons failed the same check (1.6 eV off, no better than no change), and oxynitrides, the interface's own dipole and the other properties are unchecked.", "properties": {"barrier for holes": {"bar": "missed, with an error in a change of 0.63 eV, where 0.5 was allowed and predicting no change gives 1.03", "least_change_taken_as_resolved": "0.65 eV"}}, "failed": {"barrier for electrons": "an error in a change of 1.63 eV, against a bar of 0.50 and 1.60 for predicting no change"}}, "known_limit": "Against 12 measured cases on GaN and SiC, ten of this method's conduction edges were within about 0.8 eV, as often high as low. MgO's was about 3 eV too low, and that of an oxide of Al and Ti 1.5 eV too high. So a change in the barrier for electrons between insulators was no better than predicting none.", "caveats": ["By our own rule, a cell is partly crystallised if its cations' strongest Bragg peak is over half a perfect crystal's. Glassy ones have 0.15 to 0.4 of it, and some lie between.", "The hybrid's gaps of these glasses can miss those of real films by about 2 eV either way. Silica's is 9.9 eV against a measured 8.9 (Afanas'ev and Stesmans, 2000), and MgO's barriers on GaN are 2.3 eV for holes and 0.1 for electrons, against a measured 1.2 and 2.8 (Supardan and colleagues, 2019)."], "quench_ps": 13.8, "partly_crystallised": false, "strongest_bragg_peak_of_the_cations": 0.269, "barriers_ev": {"electrons": -1.235, "holes": 1.428}, "r2scan_gap_at_one_k_point_ev": 0.012, "largest_force_left_ev_angstrom": 0.26, "structure_from_learned_potential": {"lattice_angstrom": [[9.228, 5.328, 0.0], [-9.228, 5.328, 0.0], [0.0, 0.0, 43.74]], "sites_fractional": [["Si", 0.999, 0.5019, 0.6285], ["Si", 0.1653, 0.8323, 0.6274], ["Si", 0.999, 0.9977, 0.6264], ["Si", 0.1623, 0.3281, 0.6272], ["Si", 0.332, 0.6657, 0.628], ["Si", 0.3305, 0.1645, 0.6272], ["Si", 0.5034, 0.4995, 0.6259], ["Si", 0.6652, 0.8311, 0.6259], ["Si", 0.4996, 0.9992, 0.6275], ["Si", 0.6646, 0.3278, 0.6286], ["Si", 0.8352, 0.665, 0.6237], ["Si", 0.8332, 0.1636, 0.6279], ["C", 0.1657, 0.6665, 0.6129], ["C", 0.3318, 0.9983, 0.6127], ["C", 0.1648, 0.1642, 0.6118], ["C", 0.333, 0.4975, 0.6129], ["C", 0.4984, 0.832, 0.6125], ["C", 0.4994, 0.3305, 0.6128], ["C", 0.6673, 0.6655, 0.611], ["C", 0.8333, 0.9988, 0.6121], ["C", 0.6673, 0.1645, 0.6128], ["C", 0.831, 0.495, 0.6122], ["C", 0.0017, 0.8336, 0.6113], ["C", 0.9981, 0.3336, 0.6133], ["Si", 0.1664, 0.6667, 0.5697], ["Si", 0.3328, 0.9994, 0.5695], ["Si", 0.1664, 0.1663, 0.5692], ["Si", 0.333, 0.4995, 0.5697], ["Si", 0.4994, 0.8332, 0.5695], ["Si", 0.4999, 0.3326, 0.5695], ["Si", 0.6664, 0.6664, 0.5685], ["Si", 0.8334, 0.0002, 0.5692], ["Si", 0.667, 0.1665, 0.5697], ["Si", 0.8327, 0.4982, 0.5693], ["Si", 0.0009, 0.8339, 0.5687], ["Si", 0.9994, 0.3336, 0.5699], ["C", 0.1667, 0.5, 0.5547], ["C", 0.3333, 0.8333, 0.5547], ["C", 0.1667, 1.0, 0.5547], ["C", 0.3333, 0.3333, 0.5547], ["C", 0.5, 0.6667, 0.5547], ["C", 0.5, 0.1667, 0.5547], ["C", 0.6667, 0.5, 0.5547], ["C", 0.8333, 0.8333, 0.5547], ["C", 0.6667, 1.0, 0.5547], ["C", 0.8333, 0.3333, 0.5547], ["C", 0.0, 0.6667, 0.5547], ["C", 0.0, 0.1667, 0.5547], ["Si", 0.1667, 0.5, 0.5114], ["Si", 0.3333, 0.8333, 0.5114], ["Si", 0.1667, 1.0, 0.5114], ["Si", 0.3333, 0.3333, 0.5114], ["Si", 0.5, 0.6667, 0.5114], ["Si", 0.5, 0.1667, 0.5114], ["Si", 0.6667, 0.5, 0.5114], ["Si", 0.8333, 0.8333, 0.5114], ["Si", 0.6667, 1.0, 0.5114], ["Si", 0.8333, 0.3333, 0.5114], ["Si", 0.0, 0.6667, 0.5114], ["Si", 0.0, 0.1667, 0.5114], ["C", 0.1667, 0.6667, 0.497], ["C", 0.3333, 0.0, 0.497], ["C", 0.1667, 0.1667, 0.497], ["C", 0.3333, 0.5, 0.497], ["C", 0.5, 0.8333, 0.497], ["C", 0.5, 0.3333, 0.497], ["C", 0.6667, 0.6667, 0.497], ["C", 0.8333, 0.0, 0.497], ["C", 0.6667, 0.1667, 0.497], ["C", 0.8333, 0.5, 0.497], ["C", 0.0, 0.8333, 0.497], ["C", 0.0, 0.3333, 0.497], ["Si", 0.1667, 0.6667, 0.4538], ["Si", 0.3333, 0.0, 0.4538], ["Si", 0.1667, 0.1667, 0.4538], ["Si", 0.3333, 0.5, 0.4538], ["Si", 0.5, 0.8333, 0.4538], ["Si", 0.5, 0.3333, 0.4538], ["Si", 0.6667, 0.6667, 0.4538], ["Si", 0.8333, 0.0, 0.4538], ["Si", 0.6667, 0.1667, 0.4538], ["Si", 0.8333, 0.5, 0.4538], ["Si", 0.0, 0.8333, 0.4538], ["Si", 0.0, 0.3333, 0.4538], ["C", 1.0, 0.5, 0.4396], ["C", 0.1667, 0.8333, 0.4396], ["C", 0.0, 0.0, 0.4396], ["C", 0.1667, 0.3333, 0.4396], ["C", 0.3333, 0.6667, 0.4396], ["C", 0.3333, 0.1667, 0.4396], ["C", 0.5, 0.5, 0.4396], ["C", 0.6667, 0.8333, 0.4396], ["C", 0.5, 1.0, 0.4396], ["C", 0.6667, 0.3333, 0.4396], ["C", 0.8333, 0.6667, 0.4396], ["C", 0.8333, 0.1667, 0.4396], ["Si", 1.0, 0.5, 0.3963], ["Si", 0.1667, 0.8333, 0.3963], ["Si", 0.0, 0.0, 0.3963], ["Si", 0.1667, 0.3333, 0.3963], ["Si", 0.3333, 0.6667, 0.3963], ["Si", 0.3333, 0.1667, 0.3963], ["Si", 0.5, 0.5, 0.3963], ["Si", 0.6667, 0.8333, 0.3963], ["Si", 0.5, 1.0, 0.3963], ["Si", 0.6667, 0.3333, 0.3963], ["Si", 0.8333, 0.6667, 0.3963], ["Si", 0.8333, 0.1667, 0.3963], ["C", 0.1667, 0.6667, 0.3819], ["C", 0.3333, 0.0, 0.3819], ["C", 0.1667, 0.1667, 0.3819], ["C", 0.3333, 0.5, 0.3819], ["C", 0.5, 0.8333, 0.3819], ["C", 0.5, 0.3333, 0.3819], ["C", 0.6667, 0.6667, 0.3819], ["C", 0.8333, 0.0, 0.3819], ["C", 0.6667, 0.1667, 0.3819], ["C", 0.8333, 0.5, 0.3819], ["C", 0.0, 0.8333, 0.3819], ["C", 0.0, 0.3333, 0.3819], ["H", 0.1667, 0.6667, 0.3574], ["H", 0.3333, 0.0, 0.3574], ["H", 0.1667, 0.1667, 0.3574], ["H", 0.3333, 0.5, 0.3574], ["H", 0.5, 0.8333, 0.3574], ["H", 0.5, 0.3333, 0.3574], ["H", 0.6667, 0.6667, 0.3574], ["H", 0.8333, 0.0, 0.3574], ["H", 0.6667, 0.1667, 0.3574], ["H", 0.8333, 0.5, 0.3574], ["H", 0.0, 0.8333, 0.3574], ["H", 0.0, 0.3333, 0.3574], ["Si", 0.0022, 0.5085, 0.9993], ["Si", 0.1686, 0.8374, 0.001], ["Si", 0.0004, 0.0084, 0.9994], ["Si", 0.1706, 0.3385, 0.0002], ["Si", 0.3355, 0.6717, 0.9988], ["Si", 0.333, 0.1688, 0.0009], ["Si", 0.499, 0.4988, 0.9981], ["Si", 0.6673, 0.8375, 0.9991], ["Si", 0.5017, 0.0042, 0.0002], ["Si", 0.6694, 0.3367, 0.9979], ["Si", 0.8341, 0.6736, 0.9989], ["Si", 0.8358, 0.1741, 0.9992], ["C", 0.1687, 0.6702, 0.0148], ["C", 0.3345, 0.0026, 0.0152], ["C", 0.1662, 0.1701, 0.0153], ["C", 0.3363, 0.5052, 0.0139], ["C", 0.5013, 0.8365, 0.0144], ["C", 0.5027, 0.3356, 0.0141], ["C", 0.6658, 0.6685, 0.0133], ["C", 0.8331, 0.005, 0.0143], ["C", 0.6687, 0.171, 0.0141], ["C", 0.8339, 0.5056, 0.0138], ["C", 0.0009, 0.8394, 0.014], ["C", 0.0026, 0.3402, 0.014], ["Si", 0.167, 0.6668, 0.0574], ["Si", 0.3336, 0.0003, 0.0577], ["Si", 0.1662, 0.1669, 0.0576], ["Si", 0.3341, 0.5011, 0.0569], ["Si", 0.5002, 0.8336, 0.0571], ["Si", 0.501, 0.334, 0.0569], ["Si", 0.6663, 0.6665, 0.0567], ["Si", 0.8331, 0.001, 0.0571], ["Si", 0.6671, 0.1675, 0.057], ["Si", 0.8331, 0.5009, 0.0568], ["Si", 0.0, 0.8345, 0.0571], ["Si", 0.0005, 0.3346, 0.0571], ["C", 0.1667, 0.5, 0.0718], ["C", 0.3333, 0.8333, 0.0718], ["C", 0.1667, 1.0, 0.0718], ["C", 0.3333, 0.3333, 0.0718], ["C", 0.5, 0.6667, 0.0718], ["C", 0.5, 0.1667, 0.0718], ["C", 0.6667, 0.5, 0.0718], ["C", 0.8333, 0.8333, 0.0718], ["C", 0.6667, 1.0, 0.0718], ["C", 0.8333, 0.3333, 0.0718], ["C", 0.0, 0.6667, 0.0718], ["C", 0.0, 0.1667, 0.0718], ["Si", 0.1667, 0.5, 0.1151], ["Si", 0.3333, 0.8333, 0.1151], ["Si", 0.1667, 1.0, 0.1151], ["Si", 0.3333, 0.3333, 0.1151], ["Si", 0.5, 0.6667, 0.1151], ["Si", 0.5, 0.1667, 0.1151], ["Si", 0.6667, 0.5, 0.1151], ["Si", 0.8333, 0.8333, 0.1151], ["Si", 0.6667, 1.0, 0.1151], ["Si", 0.8333, 0.3333, 0.1151], ["Si", 0.0, 0.6667, 0.1151], ["Si", 0.0, 0.1667, 0.1151], ["C", 0.1667, 0.6667, 0.1295], ["C", 0.3333, 0.0, 0.1295], ["C", 0.1667, 0.1667, 0.1295], ["C", 0.3333, 0.5, 0.1295], ["C", 0.5, 0.8333, 0.1295], ["C", 0.5, 0.3333, 0.1295], ["C", 0.6667, 0.6667, 0.1295], ["C", 0.8333, 0.0, 0.1295], ["C", 0.6667, 0.1667, 0.1295], ["C", 0.8333, 0.5, 0.1295], ["C", 0.0, 0.8333, 0.1295], ["C", 0.0, 0.3333, 0.1295], ["Si", 0.1667, 0.6667, 0.1727], ["Si", 0.3333, 0.0, 0.1727], ["Si", 0.1667, 0.1667, 0.1727], ["Si", 0.3333, 0.5, 0.1727], ["Si", 0.5, 0.8333, 0.1727], ["Si", 0.5, 0.3333, 0.1727], ["Si", 0.6667, 0.6667, 0.1727], ["Si", 0.8333, 0.0, 0.1727], ["Si", 0.6667, 0.1667, 0.1727], ["Si", 0.8333, 0.5, 0.1727], ["Si", 0.0, 0.8333, 0.1727], ["Si", 0.0, 0.3333, 0.1727], ["C", 1.0, 0.5, 0.187], ["C", 0.1667, 0.8333, 0.187], ["C", 0.0, 0.0, 0.187], ["C", 0.1667, 0.3333, 0.187], ["C", 0.3333, 0.6667, 0.187], ["C", 0.3333, 0.1667, 0.187], ["C", 0.5, 0.5, 0.187], ["C", 0.6667, 0.8333, 0.187], ["C", 0.5, 1.0, 0.187], ["C", 0.6667, 0.3333, 0.187], ["C", 0.8333, 0.6667, 0.187], ["C", 0.8333, 0.1667, 0.187], ["Si", 1.0, 0.5, 0.2303], ["Si", 0.1667, 0.8333, 0.2303], ["Si", 0.0, 0.0, 0.2303], ["Si", 0.1667, 0.3333, 0.2303], ["Si", 0.3333, 0.6667, 0.2303], ["Si", 0.3333, 0.1667, 0.2303], ["Si", 0.5, 0.5, 0.2303], ["Si", 0.6667, 0.8333, 0.2303], ["Si", 0.5, 1.0, 0.2303], ["Si", 0.6667, 0.3333, 0.2303], ["Si", 0.8333, 0.6667, 0.2303], ["Si", 0.8333, 0.1667, 0.2303], ["C", 0.1667, 0.6667, 0.2447], ["C", 0.3333, 0.0, 0.2447], ["C", 0.1667, 0.1667, 0.2447], ["C", 0.3333, 0.5, 0.2447], ["C", 0.5, 0.8333, 0.2447], ["C", 0.5, 0.3333, 0.2447], ["C", 0.6667, 0.6667, 0.2447], ["C", 0.8333, 0.0, 0.2447], ["C", 0.6667, 0.1667, 0.2447], ["C", 0.8333, 0.5, 0.2447], ["C", 0.0, 0.8333, 0.2447], ["C", 0.0, 0.3333, 0.2447], ["H", 0.1667, 0.6667, 0.2691], ["H", 0.3333, 0.0, 0.2691], ["H", 0.1667, 0.1667, 0.2691], ["H", 0.3333, 0.5, 0.2691], ["H", 0.5, 0.8333, 0.2691], ["H", 0.5, 0.3333, 0.2691], ["H", 0.6667, 0.6667, 0.2691], ["H", 0.8333, 0.0, 0.2691], ["H", 0.6667, 0.1667, 0.2691], ["H", 0.8333, 0.5, 0.2691], ["H", 0.0, 0.8333, 0.2691], ["H", 0.0, 0.3333, 0.2691], ["Sn", 0.926, 0.0892, 0.6963], ["O", 0.8322, 0.1542, 0.6654], ["Sn", 0.367, 0.8488, 0.9362], ["O", 0.8592, 0.0429, 0.9116], ["O", 0.2038, 0.8073, 0.9084], ["Sn", 0.814, 0.8489, 0.932], ["O", 0.9511, 0.6678, 0.8091], ["O", 0.1823, 0.3384, 0.9635], ["O", 0.2058, 0.615, 0.8472], ["Sn", 0.5799, 0.1533, 0.6965], ["O", 0.6585, 0.3175, 0.6657], ["O", 0.7195, 0.0544, 0.8448], ["O", 0.8166, 0.3351, 0.7942], ["O", 0.3265, 0.6578, 0.6646], ["O", 0.9971, 0.9479, 0.7727], ["O", 0.1733, 0.8326, 0.9639], ["Sn", 0.5714, 0.2908, 0.8788], ["Sn", 0.2004, 0.0132, 0.6953], ["Sn", 0.1536, 0.7429, 0.8254], ["O", 0.1351, 0.4057, 0.7915], ["O", 0.8628, 0.5295, 0.9096], ["O", 0.8344, 0.6439, 0.7165], ["O", 0.6676, 0.8231, 0.6627], ["Sn", 0.6823, 0.0005, 0.8881], ["Sn", 0.7508, 0.1769, 0.7587], ["O", 0.5438, 0.3507, 0.7967], ["O", 0.5691, 0.9855, 0.7771], ["O", 0.6963, 0.4688, 0.8499], ["Sn", 0.8358, 0.3525, 0.9311], ["O", 0.8018, 0.8758, 0.7148], ["O", 0.1203, 0.8396, 0.7252], ["Sn", 0.7561, 0.4799, 0.8051], ["Lu", 0.3225, 0.9134, 0.7588], ["O", 0.9985, 0.5143, 0.6656], ["Lu", 0.0874, 0.1913, 0.7646], ["O", 0.1539, 0.8334, 0.6656], ["Lu", 0.6148, 0.6246, 0.8617], ["O", 0.5277, 0.7421, 0.8332], ["O", 0.3036, 0.2472, 0.7738], ["Lu", 0.4825, 0.4482, 0.7581], ["O", 0.8511, 0.1953, 0.9621], ["Sn", 0.3934, 0.3159, 0.9324], ["O", 0.2566, 0.4112, 0.7323], ["Sn", 0.0326, 0.2068, 0.9333], ["Sn", 0.6871, 0.917, 0.81], ["O", 0.1043, 0.8667, 0.8537], ["O", 0.5018, 0.0057, 0.9633], ["O", 0.0007, 0.3482, 0.9118], ["Sn", 0.0115, 0.6975, 0.9319], ["O", 0.6772, 0.2803, 0.7329], ["O", 0.5185, 0.5117, 0.6637], ["Sn", 0.5726, 0.827, 0.7355], ["O", 0.7173, 0.5882, 0.772], ["O", 0.6691, 0.839, 0.9621], ["Lu", 0.2101, 0.0108, 0.892], ["Sn", 0.33, 0.5792, 0.8184], ["O", 0.8455, 0.6964, 0.9614], ["O", 0.0572, 0.5448, 0.7308], ["O", 0.4933, 0.4854, 0.9612], ["O", 0.3363, 0.6808, 0.9617], ["O", 0.8628, 0.1174, 0.7914], ["O", 0.6753, 0.7867, 0.8956], ["Sn", 0.0212, 0.9217, 0.8179], ["O", 0.8112, 0.8362, 0.8295], ["O", 0.7037, 0.2179, 0.895], ["O", 0.3929, 0.4485, 0.8381], ["O", 0.1555, 0.3171, 0.664], ["O", 0.6792, 0.337, 0.961], ["O", 0.2547, 0.707, 0.7885], ["O", 0.3859, 0.0699, 0.7195], ["O", 0.0018, 0.9954, 0.6641], ["O", 0.5449, 0.628, 0.7185], ["O", 0.1056, 0.1084, 0.7174], ["O", 0.1229, 0.1393, 0.8225], ["O", 0.9877, 0.8585, 0.9127], ["Sn", 0.945, 0.2844, 0.8266], ["O", 0.4802, 0.8997, 0.8985], ["Sn", 0.7026, 0.6837, 0.6867], ["O", 0.6524, 0.0256, 0.7185], ["O", 0.4252, 0.161, 0.9111], ["O", 0.327, 0.1624, 0.6644], ["Lu", 0.3246, 0.4878, 0.6877], ["Sn", 0.8491, 0.7771, 0.7518], ["O", 0.5275, 0.4415, 0.8973], ["O", 0.3222, 0.1627, 0.9646], ["O", 0.3933, 0.1624, 0.8527], ["Sn", 0.0208, 0.6528, 0.6987], ["O", 0.9966, 0.5227, 0.9621], ["O", 0.1945, 0.2001, 0.9106], ["O", 0.4151, 0.5865, 0.7769], ["O", 0.2151, 0.9267, 0.7995], ["O", 0.8451, 0.6681, 0.6607], ["Sn", 0.2186, 0.5544, 0.7547], ["O", 0.4963, 0.0013, 0.6643], ["Sn", 0.346, 0.2544, 0.8186], ["O", 0.9271, 0.2018, 0.7336], ["O", 0.6961, 0.8271, 0.7693], ["O", 0.3623, 0.7546, 0.7328], ["O", 0.9873, 0.0191, 0.9621]]}, "structure_after_r2scan": {"lattice_angstrom": [[9.228, 5.328, 0.0], [-9.228, 5.328, 0.0], [0.0, 0.0, 43.74]], "sites_fractional": [["Si", 0.9984, 0.4989, 0.6286], ["Si", 0.1648, 0.8306, 0.6272], ["Si", 0.9997, 0.9977, 0.6256], ["Si", 0.1653, 0.3295, 0.6272], ["Si", 0.3319, 0.6655, 0.6274], ["Si", 0.3313, 0.1638, 0.6271], ["Si", 0.5016, 0.4987, 0.6263], ["Si", 0.6654, 0.8314, 0.6256], ["Si", 0.4988, 0.9964, 0.6272], ["Si", 0.662, 0.3233, 0.6301], ["Si", 0.8353, 0.6644, 0.6244], ["Si", 0.8332, 0.1622, 0.6283], ["C", 0.1635, 0.6639, 0.6127], ["C", 0.3311, 0.9966, 0.6125], ["C", 0.1653, 0.1636, 0.6116], ["C", 0.3329, 0.497, 0.6124], ["C", 0.4979, 0.8303, 0.6119], ["C", 0.4991, 0.3298, 0.6132], ["C", 0.667, 0.6641, 0.6114], ["C", 0.8329, 0.9978, 0.6119], ["C", 0.6664, 0.1623, 0.613], ["C", 0.8289, 0.4927, 0.6132], ["C", 0.0002, 0.8315, 0.6113], ["C", 0.9977, 0.3313, 0.6135], ["Si", 0.1664, 0.6666, 0.5696], ["Si", 0.333, 0.9994, 0.5694], ["Si", 0.167, 0.1668, 0.5691], ["Si", 0.3336, 0.4998, 0.5694], ["Si", 0.4997, 0.8333, 0.5692], ["Si", 0.5004, 0.3329, 0.5697], ["Si", 0.6668, 0.6664, 0.5688], ["Si", 0.8337, 0.0005, 0.5691], ["Si", 0.6674, 0.1666, 0.5698], ["Si", 0.8324, 0.4979, 0.5697], ["Si", 0.0009, 0.8337, 0.5687], ["Si", 0.9997, 0.3335, 0.5699], ["C", 0.1667, 0.5, 0.5547], ["C", 0.3333, 0.8333, 0.5547], ["C", 0.1667, 1.0, 0.5547], ["C", 0.3333, 0.3333, 0.5547], ["C", 0.5, 0.6667, 0.5547], ["C", 0.5, 0.1667, 0.5547], ["C", 0.6667, 0.5, 0.5547], ["C", 0.8333, 0.8333, 0.5547], ["C", 0.6667, 1.0, 0.5547], ["C", 0.8333, 0.3333, 0.5547], ["C", 0.0, 0.6667, 0.5547], ["C", 0.0, 0.1667, 0.5547], ["Si", 0.1667, 0.5, 0.5114], ["Si", 0.3333, 0.8333, 0.5114], ["Si", 0.1667, 1.0, 0.5114], ["Si", 0.3333, 0.3333, 0.5114], ["Si", 0.5, 0.6667, 0.5114], ["Si", 0.5, 0.1667, 0.5114], ["Si", 0.6667, 0.5, 0.5114], ["Si", 0.8333, 0.8333, 0.5114], ["Si", 0.6667, 1.0, 0.5114], ["Si", 0.8333, 0.3333, 0.5114], ["Si", 0.0, 0.6667, 0.5114], ["Si", 0.0, 0.1667, 0.5114], ["C", 0.1667, 0.6667, 0.497], ["C", 0.3333, 0.0, 0.497], ["C", 0.1667, 0.1667, 0.497], ["C", 0.3333, 0.5, 0.497], ["C", 0.5, 0.8333, 0.497], ["C", 0.5, 0.3333, 0.497], ["C", 0.6667, 0.6667, 0.497], ["C", 0.8333, 0.0, 0.497], ["C", 0.6667, 0.1667, 0.497], ["C", 0.8333, 0.5, 0.497], ["C", 0.0, 0.8333, 0.497], ["C", 0.0, 0.3333, 0.497], ["Si", 0.1667, 0.6667, 0.4538], ["Si", 0.3333, 0.0, 0.4538], ["Si", 0.1667, 0.1667, 0.4538], ["Si", 0.3333, 0.5, 0.4538], ["Si", 0.5, 0.8333, 0.4538], ["Si", 0.5, 0.3333, 0.4538], ["Si", 0.6667, 0.6667, 0.4538], ["Si", 0.8333, 0.0, 0.4538], ["Si", 0.6667, 0.1667, 0.4538], ["Si", 0.8333, 0.5, 0.4538], ["Si", 0.0, 0.8333, 0.4538], ["Si", 0.0, 0.3333, 0.4538], ["C", 1.0, 0.5, 0.4396], ["C", 0.1667, 0.8333, 0.4396], ["C", 0.0, 0.0, 0.4396], ["C", 0.1667, 0.3333, 0.4396], ["C", 0.3333, 0.6667, 0.4396], ["C", 0.3333, 0.1667, 0.4396], ["C", 0.5, 0.5, 0.4396], ["C", 0.6667, 0.8333, 0.4396], ["C", 0.5, 1.0, 0.4396], ["C", 0.6667, 0.3333, 0.4396], ["C", 0.8333, 0.6667, 0.4396], ["C", 0.8333, 0.1667, 0.4396], ["Si", 1.0, 0.5, 0.3963], ["Si", 0.1667, 0.8333, 0.3963], ["Si", 0.0, 0.0, 0.3963], ["Si", 0.1667, 0.3333, 0.3963], ["Si", 0.3333, 0.6667, 0.3963], ["Si", 0.3333, 0.1667, 0.3963], ["Si", 0.5, 0.5, 0.3963], ["Si", 0.6667, 0.8333, 0.3963], ["Si", 0.5, 1.0, 0.3963], ["Si", 0.6667, 0.3333, 0.3963], ["Si", 0.8333, 0.6667, 0.3963], ["Si", 0.8333, 0.1667, 0.3963], ["C", 0.1667, 0.6667, 0.3819], ["C", 0.3333, 0.0, 0.3819], ["C", 0.1667, 0.1667, 0.3819], ["C", 0.3333, 0.5, 0.3819], ["C", 0.5, 0.8333, 0.3819], ["C", 0.5, 0.3333, 0.3819], ["C", 0.6667, 0.6667, 0.3819], ["C", 0.8333, 0.0, 0.3819], ["C", 0.6667, 0.1667, 0.3819], ["C", 0.8333, 0.5, 0.3819], ["C", 0.0, 0.8333, 0.3819], ["C", 0.0, 0.3333, 0.3819], ["H", 0.1667, 0.6667, 0.3574], ["H", 0.3333, 0.0, 0.3574], ["H", 0.1667, 0.1667, 0.3574], ["H", 0.3333, 0.5, 0.3574], ["H", 0.5, 0.8333, 0.3574], ["H", 0.5, 0.3333, 0.3574], ["H", 0.6667, 0.6667, 0.3574], ["H", 0.8333, 0.0, 0.3574], ["H", 0.6667, 0.1667, 0.3574], ["H", 0.8333, 0.5, 0.3574], ["H", 0.0, 0.8333, 0.3574], ["H", 0.0, 0.3333, 0.3574], ["Si", 0.0031, 0.5073, 0.9994], ["Si", 0.1692, 0.8367, 0.0008], ["Si", 0.0014, 0.0073, 0.9994], ["Si", 0.1713, 0.3379, 0.0001], ["Si", 0.3362, 0.6709, 0.9987], ["Si", 0.3339, 0.1681, 0.0008], ["Si", 0.5, 0.4984, 0.9978], ["Si", 0.6683, 0.8371, 0.9988], ["Si", 0.5024, 0.0038, 0.9998], ["Si", 0.6703, 0.3363, 0.9976], ["Si", 0.8352, 0.6729, 0.9989], ["Si", 0.8368, 0.1733, 0.999], ["C", 0.1686, 0.6688, 0.0147], ["C", 0.3344, 0.0012, 0.0151], ["C", 0.1664, 0.1688, 0.0152], ["C", 0.3364, 0.5038, 0.0138], ["C", 0.5015, 0.8353, 0.0142], ["C", 0.5026, 0.3341, 0.014], ["C", 0.6657, 0.667, 0.0131], ["C", 0.8329, 0.0036, 0.0141], ["C", 0.6686, 0.1695, 0.0139], ["C", 0.8336, 0.504, 0.0136], ["C", 0.0009, 0.8379, 0.0139], ["C", 0.0024, 0.3384, 0.014], ["Si", 0.1674, 0.667, 0.0574], ["Si", 0.3339, 0.0005, 0.0576], ["Si", 0.1666, 0.167, 0.0576], ["Si", 0.3346, 0.5014, 0.0569], ["Si", 0.5008, 0.8339, 0.0571], ["Si", 0.5015, 0.3343, 0.0569], ["Si", 0.6665, 0.6667, 0.0566], ["Si", 0.8335, 0.0012, 0.0571], ["Si", 0.6674, 0.1677, 0.057], ["Si", 0.8334, 0.501, 0.0568], ["Si", 0.0005, 0.8347, 0.0571], ["Si", 0.0009, 0.3347, 0.0571], ["C", 0.1667, 0.5, 0.0718], ["C", 0.3333, 0.8333, 0.0718], ["C", 0.1667, 1.0, 0.0718], ["C", 0.3333, 0.3333, 0.0718], ["C", 0.5, 0.6667, 0.0718], ["C", 0.5, 0.1667, 0.0718], ["C", 0.6667, 0.5, 0.0718], ["C", 0.8333, 0.8333, 0.0718], ["C", 0.6667, 1.0, 0.0718], ["C", 0.8333, 0.3333, 0.0718], ["C", 0.0, 0.6667, 0.0718], ["C", 0.0, 0.1667, 0.0718], ["Si", 0.1667, 0.5, 0.1151], ["Si", 0.3333, 0.8333, 0.1151], ["Si", 0.1667, 1.0, 0.1151], ["Si", 0.3333, 0.3333, 0.1151], ["Si", 0.5, 0.6667, 0.1151], ["Si", 0.5, 0.1667, 0.1151], ["Si", 0.6667, 0.5, 0.1151], ["Si", 0.8333, 0.8333, 0.1151], ["Si", 0.6667, 1.0, 0.1151], ["Si", 0.8333, 0.3333, 0.1151], ["Si", 0.0, 0.6667, 0.1151], ["Si", 0.0, 0.1667, 0.1151], ["C", 0.1667, 0.6667, 0.1295], ["C", 0.3333, 0.0, 0.1295], ["C", 0.1667, 0.1667, 0.1295], ["C", 0.3333, 0.5, 0.1295], ["C", 0.5, 0.8333, 0.1295], ["C", 0.5, 0.3333, 0.1295], ["C", 0.6667, 0.6667, 0.1295], ["C", 0.8333, 0.0, 0.1295], ["C", 0.6667, 0.1667, 0.1295], ["C", 0.8333, 0.5, 0.1295], ["C", 0.0, 0.8333, 0.1295], ["C", 0.0, 0.3333, 0.1295], ["Si", 0.1667, 0.6667, 0.1727], ["Si", 0.3333, 0.0, 0.1727], ["Si", 0.1667, 0.1667, 0.1727], ["Si", 0.3333, 0.5, 0.1727], ["Si", 0.5, 0.8333, 0.1727], ["Si", 0.5, 0.3333, 0.1727], ["Si", 0.6667, 0.6667, 0.1727], ["Si", 0.8333, 0.0, 0.1727], ["Si", 0.6667, 0.1667, 0.1727], ["Si", 0.8333, 0.5, 0.1727], ["Si", 0.0, 0.8333, 0.1727], ["Si", 0.0, 0.3333, 0.1727], ["C", 1.0, 0.5, 0.187], ["C", 0.1667, 0.8333, 0.187], ["C", 0.0, 0.0, 0.187], ["C", 0.1667, 0.3333, 0.187], ["C", 0.3333, 0.6667, 0.187], ["C", 0.3333, 0.1667, 0.187], ["C", 0.5, 0.5, 0.187], ["C", 0.6667, 0.8333, 0.187], ["C", 0.5, 1.0, 0.187], ["C", 0.6667, 0.3333, 0.187], ["C", 0.8333, 0.6667, 0.187], ["C", 0.8333, 0.1667, 0.187], ["Si", 1.0, 0.5, 0.2303], ["Si", 0.1667, 0.8333, 0.2303], ["Si", 0.0, 0.0, 0.2303], ["Si", 0.1667, 0.3333, 0.2303], ["Si", 0.3333, 0.6667, 0.2303], ["Si", 0.3333, 0.1667, 0.2303], ["Si", 0.5, 0.5, 0.2303], ["Si", 0.6667, 0.8333, 0.2303], ["Si", 0.5, 1.0, 0.2303], ["Si", 0.6667, 0.3333, 0.2303], ["Si", 0.8333, 0.6667, 0.2303], ["Si", 0.8333, 0.1667, 0.2303], ["C", 0.1667, 0.6667, 0.2447], ["C", 0.3333, 0.0, 0.2447], ["C", 0.1667, 0.1667, 0.2447], ["C", 0.3333, 0.5, 0.2447], ["C", 0.5, 0.8333, 0.2447], ["C", 0.5, 0.3333, 0.2447], ["C", 0.6667, 0.6667, 0.2447], ["C", 0.8333, 0.0, 0.2447], ["C", 0.6667, 0.1667, 0.2447], ["C", 0.8333, 0.5, 0.2447], ["C", 0.0, 0.8333, 0.2447], ["C", 0.0, 0.3333, 0.2447], ["H", 0.1667, 0.6667, 0.2691], ["H", 0.3333, 0.0, 0.2691], ["H", 0.1667, 0.1667, 0.2691], ["H", 0.3333, 0.5, 0.2691], ["H", 0.5, 0.8333, 0.2691], ["H", 0.5, 0.3333, 0.2691], ["H", 0.6667, 0.6667, 0.2691], ["H", 0.8333, 0.0, 0.2691], ["H", 0.6667, 0.1667, 0.2691], ["H", 0.8333, 0.5, 0.2691], ["H", 0.0, 0.8333, 0.2691], ["H", 0.0, 0.3333, 0.2691], ["Sn", 0.9177, 0.0786, 0.6965], ["O", 0.831, 0.1502, 0.6658], ["Sn", 0.3695, 0.8451, 0.9361], ["O", 0.8658, 0.0393, 0.9114], ["O", 0.2055, 0.799, 0.9082], ["Sn", 0.8193, 0.8468, 0.9326], ["O", 0.9652, 0.6438, 0.8122], ["O", 0.1818, 0.3371, 0.9634], ["O", 0.2349, 0.6208, 0.8483], ["Sn", 0.5607, 0.1253, 0.698], ["O", 0.6487, 0.3007, 0.6671], ["O", 0.7308, 0.0454, 0.8454], ["O", 0.8161, 0.317, 0.7935], ["O", 0.3256, 0.6594, 0.6637], ["O", 0.0116, 0.9435, 0.7714], ["O", 0.1731, 0.8305, 0.9636], ["Sn", 0.5739, 0.2817, 0.8788], ["Sn", 0.1818, 0.0059, 0.6917], ["Sn", 0.1673, 0.7378, 0.8276], ["O", 0.1406, 0.4023, 0.7929], ["O", 0.866, 0.5257, 0.9096], ["O", 0.7855, 0.6027, 0.717], ["O", 0.6689, 0.8272, 0.6624], ["Sn", 0.6868, 0.994, 0.8885], ["Sn", 0.7395, 0.1512, 0.7592], ["O", 0.5586, 0.3469, 0.7953], ["O", 0.5792, 0.9607, 0.7811], ["O", 0.6985, 0.4565, 0.8501], ["Sn", 0.8383, 0.3487, 0.9313], ["O", 0.8187, 0.8689, 0.7122], ["O", 0.0599, 0.8238, 0.7211], ["Sn", 0.7691, 0.471, 0.8062], ["Lu", 0.2432, 0.8559, 0.7522], ["O", 0.9941, 0.5044, 0.6661], ["Lu", 0.0955, 0.1913, 0.7633], ["O", 0.148, 0.8275, 0.6651], ["Lu", 0.6205, 0.6148, 0.8624], ["O", 0.544, 0.7329, 0.8322], ["O", 0.3198, 0.2697, 0.772], ["Lu", 0.5149, 0.4591, 0.7579], ["O", 0.8514, 0.1919, 0.9617], ["Sn", 0.3975, 0.3112, 0.9324], ["O", 0.2164, 0.4007, 0.7313], ["Sn", 0.0359, 0.2051, 0.9332], ["Sn", 0.7073, 0.9088, 0.8107], ["O", 0.1177, 0.8662, 0.8536], ["O", 0.5016, 0.0036, 0.963], ["O", 0.0037, 0.346, 0.9116], ["Sn", 0.0136, 0.6929, 0.9323], ["O", 0.6555, 0.251, 0.7342], ["O", 0.5122, 0.5115, 0.6642], ["Sn", 0.5395, 0.8007, 0.7453], ["O", 0.7411, 0.5951, 0.7751], ["O", 0.6711, 0.8373, 0.9617], ["Lu", 0.2109, 0.0059, 0.8924], ["Sn", 0.3435, 0.5778, 0.8167], ["O", 0.8465, 0.6929, 0.9612], ["O", 0.0451, 0.5806, 0.7358], ["O", 0.4942, 0.4821, 0.9609], ["O", 0.3366, 0.6775, 0.9616], ["O", 0.8759, 0.1104, 0.7922], ["O", 0.6817, 0.7814, 0.8959], ["Sn", 0.0375, 0.921, 0.8168], ["O", 0.8313, 0.8324, 0.8298], ["O", 0.7059, 0.2103, 0.8956], ["O", 0.4049, 0.4453, 0.8358], ["O", 0.1649, 0.3236, 0.6639], ["O", 0.679, 0.3344, 0.9606], ["O", 0.2546, 0.696, 0.7889], ["O", 0.3532, 0.0292, 0.718], ["O", 0.0041, 0.9967, 0.6633], ["O", 0.5336, 0.6258, 0.7194], ["O", 0.1065, 0.1122, 0.7163], ["O", 0.1398, 0.1371, 0.8204], ["O", 0.9905, 0.8532, 0.9126], ["Sn", 0.947, 0.2744, 0.826], ["O", 0.4848, 0.8941, 0.8988], ["Sn", 0.6888, 0.683, 0.687], ["O", 0.6304, 0.9935, 0.7214], ["O", 0.4266, 0.154, 0.9109], ["O", 0.3271, 0.1582, 0.6642], ["Lu", 0.3202, 0.4972, 0.6897], ["Sn", 0.8595, 0.7752, 0.7491], ["O", 0.5297, 0.4332, 0.8973], ["O", 0.3238, 0.1601, 0.9645], ["O", 0.402, 0.1591, 0.8514], ["Sn", 0.9751, 0.63, 0.6967], ["O", 0.9977, 0.5191, 0.962], ["O", 0.1988, 0.1997, 0.9106], ["O", 0.4288, 0.5964, 0.7741], ["O", 0.2149, 0.9102, 0.7984], ["O", 0.8418, 0.6682, 0.6621], ["Sn", 0.1904, 0.5395, 0.7555], ["O", 0.4917, 0.9883, 0.6639], ["Sn", 0.3606, 0.2531, 0.8166], ["O", 0.9153, 0.1882, 0.7339], ["O", 0.7131, 0.825, 0.768], ["O", 0.337, 0.7319, 0.7317], ["O", 0.9894, 0.0163, 0.962]]}, "definitions": "The barrier for holes is the channel's valence edge less the insulator's, and that for electrons is the insulator's conduction edge less the channel's. By our own rule, the glass's valence edge passes over one filled level for every 20 anions, which in oxides usually puts it 0.2 to 0.7 eV under the highest, and with nitrogen can put it further. Its conduction edge passes over up to as many empty levels that are spread over fewer than ten atoms.", "run_times": ["r²SCAN and HSE06 on the channel's crystal (8 atoms): 8 s on 16 vCPUs (Intel Xeon).", "melt, quench and vibrations of the glass with PET-MAD, 6 runs (116 atoms): 1,547 to 3,059 s each on 4 vCPUs (AMD EPYC).", "r²SCAN relaxation of the glass in the DFT code, 6 runs (116 atoms): 256 to 1,118 s each on 16 vCPUs (AMD EPYC, Intel Xeon).", "levels of the glass in the DFT code, once with HSE06 and twice with dielectric-dependent PBE0, 6 runs (116 atoms): 497 to 1,240 s each on 16 vCPUs (AMD EPYC, Intel Xeon).", "melt and quench of the insulator on the channel with PET-MAD, 10 runs (267 atoms): 672 to 1,689 s each on 16 vCPUs (AMD EPYC, Intel Xeon).", "r²SCAN relaxation of the stack in the DFT code, 10 runs (363 atoms): 259 to 654 s each on 16 vCPUs (AMD EPYC, Intel Xeon)."]}